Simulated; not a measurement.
{"formula": "CaPdTe", "space_group": "P6_3/mmc", "property": "phonon spectrum", "method": {"name": "harmonic phonons by finite displacements in r²SCAN", "program": "Our DFT code for the forces and phonopy 4.13 for the interpolation, with our own scripts for the force constants and sums", "known_error": "In our tests of r²SCAN, 11 of 136 crystals with a measured structure had an imaginary mode, and in 7 crystals whose lowest mode was at 20i to 73i cm⁻¹, VASP's lay within 9 cm⁻¹ of it."}, "notes": ["The force constants are from frozen waves at 4 distinct wavevectors, on a superlattice that is at least 9 Å across. The softest waves were calculated again with more k-points.", "The electrons are smeared by 0.15 eV, which weakens any anomaly that comes from the Fermi surface.", "The zone's boundary is listed only where a wave doubles the cell.", "The k-points can move a metal's low modes far: in our tests a denser mesh raised one by half in one metal, and made a large imaginary one real in another.", "The dispersion's lines are in the reciprocal axes of the conventional cell, and run from Γ up to the wave that doubles the primitive cell. A point with * is interpolated, which is least sure for the lowest branches, and can make a real mode imaginary. On a superlattice under 10 Å across, a low mode with * can be off by half or more, as one was in our test of HfVGe.", "A negative frequency is an imaginary one.", "The values leave out spin–orbit coupling."], "caution": "Some of these results are doubtful; see the notes after them.", "structure": {"cell": {"a": 4.58, "c": 7.959}, "sites": [["Ca", "2a", 0, 0, 0], ["Pd", "2c", "1/3", "2/3", 0.25], ["Te", "2d", "1/3", "2/3", 0.75]], "relaxed_in": "r²SCAN", "starting_structure": "a calculated one, made by putting other elements into a structure from the Materials Project or the Crystallography Open Database and relaxing it with the learned potential PET-OMat"}, "values": {"has_imaginary_modes": null, "highest_frequency_cm-1": 226, "optical_frequencies_at_gamma_cm-1": [-3, 49, 49, 56, 87, 118, 118, 120, 120, 145, 166, 166, 167, 167, 225], "frequencies_at_zone_boundary_cm-1": {"A": [34, 34, 34, 34, 40, 40, 65, 65, 119, 119, 119, 119, 167, 167, 167, 167, 209, 209], "M": [35, 39, 46, 54, 55, 62, 106, 112, 119, 125, 133, 137, 142, 169, 169, 180, 186, 188], "L": [41, 41, 49, 49, 61, 61, 108, 108, 122, 122, 138, 138, 150, 150, 177, 177, 183, 183]}, "dispersion_cm-1": {"(ζ, 0, 0)": {"ζ = 0": [-3, 0, 0, 0, 49, 49, 56, 87, 118, 118, 120, 120, 145, 166, 166, 167, 167, 225], "ζ = 1/8*": [12, 18, 21, 44, 48, 56, 60, 80, 119, 120, 123, 126, 144, 164, 166, 169, 171, 218], "ζ = 1/4*": [24, 34, 38, 46, 56, 68, 79, 84, 121, 121, 130, 140, 141, 162, 171, 172, 178, 202], "ζ = 3/8*": [32, 41, 45, 49, 55, 62, 101, 103, 119, 124, 134, 136, 147, 163, 172, 177, 184, 190], "ζ = 1/2": [35, 39, 46, 54, 55, 62, 106, 112, 119, 125, 133, 137, 142, 169, 169, 180, 186, 188]}, "(ζ, ζ, 0)": {"ζ = 0": [-3, 0, 0, 0, 49, 49, 56, 87, 118, 118, 120, 120, 145, 166, 166, 167, 167, 225], "ζ = 1/6*": [36, 38, 43, 44, 56, 64, 84, 92, 123, 123, 131, 139, 145, 163, 165, 175, 182, 198], "ζ = 1/4*": [42, 47, 49, 50, 55, 59, 107, 114, 127, 128, 134, 134, 148, 156, 166, 172, 189, 193], "ζ = 1/3*": [39, 47, 47, 55, 58, 58, 123, 123, 132, 132, 132, 134, 134, 152, 168, 168, 191, 195], "ζ = 1/2": [35, 39, 46, 54, 55, 62, 106, 112, 119, 125, 133, 137, 142, 169, 169, 180, 186, 188]}, "(0, 0, ζ)": {"ζ = 0": [-3, 0, 0, 0, 49, 49, 56, 87, 118, 118, 120, 120, 145, 166, 166, 167, 167, 225], "ζ = 1/8*": [9, 9, 11, 21, 48, 48, 55, 85, 118, 118, 120, 120, 153, 166, 166, 167, 167, 226], "ζ = 1/4*": [18, 18, 22, 39, 45, 45, 52, 81, 119, 119, 120, 120, 166, 166, 167, 167, 171, 225], "ζ = 3/8*": [26, 26, 32, 40, 40, 47, 54, 74, 119, 119, 120, 120, 167, 167, 167, 167, 192, 220], "ζ = 1/2": [34, 34, 34, 34, 40, 40, 65, 65, 119, 119, 119, 119, 167, 167, 167, 167, 209, 209]}}, "density_of_states": {"bin_width_cm-1": 20, "percent_of_modes": [0, 7, 22, 6, 3, 7, 20, 8, 16, 9, 1, 0], "percent_imaginary": "<0.1"}, "mean_frequency_cm-1": null, "zero_point_energy_meV_per_atom": null, "vibrational_entropy_J_per_K_mol_atoms": null, "isochoric_heat_capacity_J_per_K_mol_atoms": null}, "ground_state": {"method": "r²SCAN", "program": "our DFT code", "energy_above_hull_meV_per_atom": 79, "magnetic_order": "none"}, "notes_on_the_results": {"notes": ["It isn't settled whether any mode is imaginary. The lowest calculated mode is 3i cm⁻¹ at Γ. That mode's stiffness is within the calculation's noise of zero. It has 58% of its kinetic energy on Pd and 41% on Te, and moves the atoms mostly along c. Pd moves furthest.", "The sums over the modes don't count as values, since they need every mode to be real, which is in doubt. With every imaginary mode taken as a real one of the same size, the sums over the zone give a mean frequency of 112 cm⁻¹, a zero-point energy of 20.9 meV per atom, and at 298 K an entropy of 44.3 and a heat capacity of 24.2 J/(K·mol of atoms).", "It's calculated as a metal, without LO–TO splitting, so if the real crystal has a gap, the top of each band of modes may be too low.", "The remaining notes are on the crystal's structure and ground state.", "The ground state's bands, in r²SCAN, touch or overlap only slightly, and that functional can close a real gap."]}, "run_times": {"this_property": ["Our DFT code, r²SCAN single point, 2 runs (6 atoms): 18 s (1,152 k-points) and 28 s (2,560 k-points) on 4 vCPUs (AMD EPYC).", "Our DFT code, r²SCAN single point, 21 runs: from 30 s (6 atoms, 1,152 k-points) to 73 s (6 atoms, 2,560 k-points) on 16 vCPUs (AMD EPYC), summing to 19 min.", "phonopy, phonon spectrum and thermal properties from given force constants (6 atoms): 1 s on 4 vCPUs (AMD EPYC).", "phonopy, phonon density of states from given force constants (6 atoms): 1 s on 4 vCPUs (AMD EPYC).", "phonopy, phonon dispersion from given force constants (6 atoms): 1 s on 4 vCPUs (AMD EPYC).", "Together these used 5.2 vCPU-hours."]}}